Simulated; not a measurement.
{"formula": "CrO2", "space_group": "P4_2/mnm", "property": "relaxed structure and ground state", "method": {"name": "PBE+D3", "program": "dft", "in_general": "The crystal is relaxed with density functional theory in a plane-wave PAW code, using PBE+D3, with spin. That is PBE, a GGA functional, with the D3(BJ) correction for dispersion forces. DFT starts from a learned potential's guess (PET-MAD or PET-OMat) where that lies near the starting structure, and from the starting structure too where the guess goes far. A few collinear magnetic orders are tried wherever a moment survives, and the relaxation keeps the starting symmetry unless such an order lowers it. All this is at 0 K, for perfectly ordered crystals, without zero-point energy, spin–orbit coupling or a Hubbard U.", "caveats": ["The ground state's runs didn't search the filling of the open d or f shell, so a state of lower energy, perhaps with a gap, may have been missed."]}, "values": {"volume_Å3_per_atom": 9.48, "density_g_per_cm3": 4.9, "formation_energy_eV_per_atom": -1.924, "band_gap_eV": 0.0, "magnetic_order": "ferromagnetic", "net_spin_moment_μB_per_formula_unit": 2.0, "largest_atomic_spin_moment_μB": 1.73}, "structure": {"cell": {"a": 4.42, "c": 2.913}, "sites": [["Cr", "2a", 0, 0, 0], ["O", "4f", 0.3032, 0.3032, 0]], "relaxed_in": "PBE+D3", "starting_structure": "a measured one from the Crystallography Open Database", "before_relaxation": {"space_group": "P4_2/mnm", "cell": {"a": 4.421, "c": 2.917}, "sites": [["Cr", "2a", 0, 0, 0], ["O", "4f", 0.301, 0.301, 0]]}}, "measured": ["Measured at an unlisted temperature: a = 4.421 Å and c = 2.917 Å (Baur and Khan, Acta Crystallographica B, 1971; COD 9007540). The relaxed volume is 0.2% smaller. In the measured cell, the relaxed fractional coordinates put every atom within 0.02 Å of its measured place."], "notes_on_the_results": {"notes": ["Relaxed CrO₂: space group P4_2/mnm, 6 atoms in the primitive cell, 9.48 Å³ per atom, 4.90 g/cm³", "Neighbours: Cr has 6 O (2 at 1.90 and 4 at 1.91 Å) [CrO₆ octahedron, angles 80 to 100°]. O has 3 Cr (1 at 1.90 and 2 at 1.91 Å). The shortest Cr–Cr distance is 2.91 Å.", "Formation energy: −1.924 eV per atom, from antiferromagnetic bcc Cr (space group Im-3m) and O₂ molecules.", "Magnetism: ferromagnetic, with a net moment of 2.00 μB per formula unit (μ₀M = 0.819 T). The moments within atomic spheres, whose radii are about 0.4 of each atom's shortest bond and so grow with it, are Cr 1.73, O −0.06 μB.", "This is the lowest state found from 16 collinear starts. On the structure relaxed from parallel spins, rougher runs with fewer k-points give the states these energies in meV per Cr, by the share of Cr–Cr pairs that are opposed: parallel, 0; none at 2.91 Å, 1/4 at 3.45 Å and half at 4.42 Å, +27; none at 2.91 Å, half at 3.45 Å and half at 4.42 Å, +53; half at 2.91 Å, 1/4 at 3.45 Å and none at 4.42 Å, +57; all at 2.91 Å, half at 3.45 Å and half at 4.42 Å, +130. With each relaxed and with the full k-points, the best other state lies 29 meV per Cr higher. The best other state turns over less often than the simplest orders do, as with two layers up and two down, or unevenly, as with one spin in four. The lowest of those simplest orders lies at +106 meV per Cr with the full k-points. The list leaves out further states, from +107 up.", "Band gap (PBE+D3): none, so it is a metal. Its electrons could fill whole bands, but these overlap the next by at least 1.15 eV. The density of states at the Fermi level, averaged over about 0.1 eV, is 0.21 per eV per atom. Its spin polarisation is 100%, in favour of the majority spin. It is a half-metal: the minority spin has a gap of 1.65 eV, with the Fermi level 0.97 eV above the gap's lower edge."]}, "run_times": {"this_calculation": ["PBE+D3 single point, 23 runs: from 1 s (6 atoms, 300 k-points, light settings) to 13 s (24 atoms, 100 k-points, spin-polarised, light settings) on 4 vCPUs (AMD EPYC), summing to 2.2 min.", "PBE+D3 single point, 3 runs (spin-polarised): from 10 s (12 atoms, 780 k-points) to 25 s (24 atoms, 384 k-points) on 16 vCPUs (Intel Xeon), summing to 47 s.", "PBE+D3 relaxation (6 atoms, 648 k-points, spin-polarised, 6 steps): 15 s on 4 vCPUs (AMD EPYC).", "PBE+D3 relaxation, 3 runs (spin-polarised): from 21 s (24 atoms, 180 k-points, 4 steps) to 27 s (12 atoms, 360 k-points, 6 steps) on 16 vCPUs, summing to 72 s.", "PBE+D3 single point with band energies, 3 runs (6 atoms, 1,536 k-points, spin-polarised): from 7 s (bands at 13 k-points) to 21 s (bands at 344 k-points) on 4 vCPUs (AMD EPYC), summing to 35 s.", "s-dftd3, D3 dispersion energies at several volumes (6 atoms): 2 s on 4 vCPUs (AMD EPYC).", "Together these used 44 vCPU-minutes."]}}